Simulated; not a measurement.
{"formula": "K2MnH5", "space_group": "P4/mmm", "property": "orbital make-up of the electronic states", "method": {"name": "r²SCAN, with Löwdin's projections of the states", "program": "our DFT code", "known_error": "In our tests on 61 crystals, our DFT code and VASP agreed within 0.05 eV on a centre and 1 point on a share nine times in ten, but another choice of orbitals often changes a share by 10 to 60% of itself, and typically moves a centre by 0.1 eV, or by 0.3 for an early metal's d and 0.7 for a metal's p."}, "notes": ["Our DFT code projects the states on free atoms' orbitals, made orthogonal by Löwdin's method, and our own script averages over energy, so counts and shares are approximate.", "A shell's centre is the mean energy of the middle 80% of its filled states, over all its element's atoms, and its marks are the means around their 10% and 90% points. Its count includes its share of the bonds, so a formally empty shell has one too.", "Energies are from the valence-band top, and states are counted down to −12 eV, or −17 for K 3p. A shell may have gaps between its marks, so its centre is a mean and needn't be a level. Weight in a distant band can pull a mark far out, and the centre too.", "The shares of the highest filled and the lowest empty state are means over any states that are degenerate with them. Those within 0.3 eV can differ, since a flatter band nearby can outweigh that state.", "The rest of the states lies in shells that aren't named, such as most elements' outer s, or in no orbital, as between the atoms. Most metals' empty p shells aren't projected on, so their neighbours' counts and shares take in part of that weight.", "The remaining notes are on the crystal's structure and ground state.", "r²SCAN can choose the wrong magnetic order, or give one to a crystal that really has none."], "caution": "The crystal's structure or ground state is in some doubt; see the notes after the results.", "values": {"filled_shells": {"K 3p": {"electrons_per_atom": 6.0, "centre_eV": -14.84, "lower_mark_eV": -15.0, "upper_mark_eV": -14.7}, "Mn 3d": {"electrons_per_atom": 5.4, "centre_eV": -3.64, "lower_mark_eV": -4.8, "upper_mark_eV": -1.9}, "H 1s": {"electrons_per_atom": 1.4, "centre_eV": -3.79, "lower_mark_eV": -5.9, "upper_mark_eV": -2.6}}, "shares_within_0.3_eV_of_the_valence_band_top_percent": {"H 1s": 48, "Mn 3d": 43, "the rest": 10}, "shares_within_0.3_eV_of_the_conduction_band_bottom_percent": {"H 1s": 43, "Mn 3d": 36, "the rest": 21}, "shares_of_the_highest_filled_state_percent": {"H 1s": 53, "Mn 3d": 38, "the rest": 9}, "shares_of_the_lowest_empty_state_percent": {"H 1s": 43, "Mn 3d": 33, "the rest": 24}}, "structure": {"cell": {"a": 5.76, "c": 3.892}, "sites": [["K", "2e", 0, 0.5, 0.5], ["Mn", "1a", 0, 0, 0], ["H", "1b", 0, 0, 0.5], ["H", "4j", 0.2077, 0.2077, 0]], "relaxed_in": "r²SCAN", "starting_structure": "a calculated one, made by putting other elements into a structure from the Materials Project or the Crystallography Open Database and relaxing it with the learned potential PET-OMat"}, "ground_state": {"method": "r²SCAN", "program": "our DFT code", "energy_above_hull_meV_per_atom": 9, "magnetic_order": "antiferromagnetic"}, "notes_on_the_results": {"notes": ["The highest energy at which K 3p holds most of the states is −14.66 eV, and the next band begins 7.70 eV above that.", "The remaining notes are on the crystal's structure and ground state.", "In rougher runs, whose k-points may differ, another magnetic order lies only 1.0 meV per Mn above the one that is given, and has a gap in r²SCAN that is about 0.6 eV narrower.", "Without a U, the gap in r²SCAN of a compound with moments on an open d shell can be several times too narrow."]}, "run_times": {"this_property": ["Our DFT code, r²SCAN single point with density of states (16 atoms, 5×5×5 k-mesh, 10×10×10 k-mesh for the density of states, spin-polarised): 13 s on 16 vCPUs (AMD EPYC)."]}}